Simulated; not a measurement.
{"formula": "PdAg4Au4", "space_group": "I4/mmm", "property": "Bader charges", "method": {"name": "r²SCAN, with Bader's analysis of the density", "program": "our DFT code", "known_error": "In our tests on over 100 crystals, our DFT code's and VASP's mean charges of an element differed by 0.01 e in the median, and by about 0.3 e at most, in perchlorates, where our DFT code's match a calculation with all the electrons."}, "notes": ["A Bader charge is not an oxidation state: in a salt it's usually smaller, and in an alloy it also counts how the atoms share the space.", "Our own script averages the atoms' charges, and gives any maximum of the density on a bond between two like atoms of a non-metal or metalloid to those atoms.", "Electrons between the atoms, as in an electride, count as an atom's unless the density has a maximum there.", "The values leave out spin–orbit coupling."], "values": {"mean_charges_e": {"Pd": 0.0, "Ag": 0.18, "Au": -0.18}, "mean_basin_volumes_Å3": {"Pd": 16.0, "Ag": 15.8, "Au": 18.5}}, "structure": {"cell": {"a": 8.689, "c": 4.064}, "sites": [["Pd", "2a", 0, 0, 0], ["Ag", "8i", 0.3326, 0, 0], ["Au", "8h", 0.3345, 0.3345, 0]], "relaxed_in": "r²SCAN", "starting_structure": "a calculated one from the Alexandria database"}, "ground_state": {"method": "r²SCAN", "program": "our DFT code", "energy_above_hull_meV_per_atom": 5, "magnetic_order": "none"}, "run_times": {"this_property": ["Our DFT code, r²SCAN single point with Bader charges (9 atoms, 648 k-points): 32 s on 4 vCPUs (AMD EPYC)."]}}